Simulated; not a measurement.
{"material": "amorphous HfAl₂O₅", "defect": "electrons trapped by the film itself, singly and as a closed-shell pair", "method": "These results are calculated by density functional theory, in the hybrid HSE06 unless a key names another functional. The film is modelled by 6 periodic cells, with no surface, which were chosen from 8 for a low energy and a wide gap. First the learned potential PET-MAD-S 1.6 quenched them from the melt at about 70 K/ps, with springs to keep hot anions from pairing. r²SCAN then aged each by keeping whichever of over 100 local disturbances lowered it, and r²SCAN+rVV10 relaxed it to zero stress. Plain r²SCAN then relaxed its atoms once more. Each site is one cell, with the deepest trap that was found in it at each charge. A pair can lie elsewhere than a single carrier, or switch several bonds, so U needn't be one trap's. Our plane-wave PAW DFT code relaxed each charge at fixed volume and spin, first in r²SCAN (500 eV) from distorted starts and from the neighbouring charges' structures, and then in HSE06 (450 eV) from the best of those, at the k-point (¼, ¼, ¼), with Γ too for the band edges. Spin–orbit coupling and zero-point motion are left out. Charged cells have Kumagai and Oba's correction, and vertical levels that of Gake et al., both in our own code, with the film's dielectric constants from perturbation theory in r²SCAN, at Γ in one to three of its cells.", "known_error": "In our tests, mostly on vacancies, H and main-group guests in oxides and nitrides, a site's thermodynamic level in HSE06 moved by 0.05 eV in VASP at the same structures (root mean square), by 0.2 in a cell four times as large, and by 0.2 with 60% more starts, which moved a mean of six sites by 0.1. Most hardly moved, and a few by 1 eV or more. Those starts moved HSE06's vertical levels by 0.4 eV, and formation energies in both HSE06 and r²SCAN by 0.2, apart from two sites in Si₃N₄. Where we compared them, HSE06's gaps of such cells lay from about 1.5 eV under measured ones (SiO₂ and AlN) to about 1 over (Nb₂O₅), so whether a level near an edge is in a real film's gap isn't settled.", "check_against_measurements": "In HSE06, eleven vertical levels in amorphous oxides were 0.9 eV from measured absorption, photoemission and detrapping energies (root mean square), which misses our bar of 0.6, though an absorption also has the attraction that these leave out. The error in a change was 1.2 eV, against 2.1 for predicting none. HSE06's thermodynamic levels in two silicate glasses failed against redox potentials in melts: under 80% of pairs were in order, and changes were worse than predicting none. A melt compensates each charge and these cells don't, and the errors follow the defect's charge, by about 1 eV for each unit.", "definitions": "A level is the Fermi level at which two relaxed charges are equal in energy, whatever barrier lies between them. A vertical level keeps the atoms of its first charge, and has no attraction between electron and hole. Each method's edges are its own highest filled and lowest empty levels of the same cell with nothing added. They can be tail states, and they and the film's own traps can lie on the miscoordinated atoms that a fast quench leaves. U is the level at which a charge gains an electron less that at which it loses one. A carrier counts as spread if under about half of it lies in a sphere of 15 atoms' volume. So small a cell can't hold a shallow, hydrogen-like state. A state with no unpaired electron is spin-restricted. Each method has its own state of each charge, which is the lowest that it found, except that one with a spread carrier has to be 0.7 eV lower to count. Charges that weren't tried can be lower, as the film itself can trap further carriers. A bond is any contact within 0.45 Å of the covalent radii's sum that no third atom bridges at over 80°. An atom's spin or share is that in its Voronoi cell.", "charges_tried": ["0", "−1", "−2"], "site": "3 of 6", "the_host_cells_atoms_by_number_of_bonds_in_r2scan": {"Al": {"4": 9, "5": 15, "6": 4}, "Hf": {"6": 4, "7": 8, "8": 2}, "O": {"2": 1, "3": 47, "4": 22}}, "structure_before_relaxing_made_from_the_r2scan_host": {"lattice_angstrom": [[10.481, 0.263, -0.038], [0.264, 10.59, -0.136], [-0.039, -0.135, 10.837]], "positions_angstrom": {"Al1": [2.54, 3.18, 4.39], "Al2": [7.61, 3.88, 3.61], "Al3": [4.09, 4.8, 6.17], "Al4": [2.14, 8.14, 10.09], "Al5": [4.67, 5.15, 3.28], "Al6": [9.76, 1.92, 10.57], "Al7": [1.59, 0.49, 8.94], "Al8": [3.72, 10.26, 3.5], "Al9": [9.7, 6.68, 6.04], "Al10": [6.31, 9.16, 2.06], "Al11": [3.95, 3.42, 10.56], "Al12": [9.69, 4.06, 1.84], "Al13": [10.24, 7.91, 8.89], "Al14": [7.59, 6.3, 1.47], "Al15": [4.96, 1.39, 8.42], "Al16": [0.6, 8.87, 3.81], "Al17": [2.54, 2.82, 7.79], "Al18": [7.03, 5.8, 5.54], "Al19": [2.71, 5.88, 8.88], "Al20": [3.35, 7.82, 2.44], "Al21": [9.65, 8.5, 0.91], "Al22": [8.26, 8.24, 3.76], "Al23": [1.1, 8.61, 6.72], "Al24": [0.82, 0.79, 4.53], "Al25": [1.73, 5.48, 1.15], "Al26": [1.81, 6.0, 4.28], "Al27": [3.59, 10.35, 6.35], "Al28": [10.05, 3.88, 5.13], "Hf29": [7.59, 8.49, 7.12], "Hf30": [4.67, 6.72, 10.85], "Hf31": [1.92, 1.95, 1.38], "Hf32": [9.55, 1.03, 7.12], "Hf33": [7.17, 3.52, 10.49], "Hf34": [4.58, 7.74, 7.24], "Hf35": [7.5, 0.05, 9.79], "Hf36": [8.48, 0.85, 2.29], "Hf37": [7.74, 6.49, 9.3], "Hf38": [5.11, 1.92, 2.23], "Hf39": [4.42, 10.18, 0.06], "Hf40": [10.28, 4.29, 8.42], "Hf41": [7.05, 3.12, 7.06], "Hf42": [6.4, 0.3, 5.38], "O43": [5.92, 7.19, 5.9], "O44": [7.96, 4.56, 1.71], "O45": [9.86, 8.2, 7.03], "O46": [2.31, 8.97, 3.36], "O47": [3.54, 5.99, 7.27], "O48": [9.78, 6.16, 9.02], "O49": [5.51, 3.45, 0.78], "O50": [1.46, 7.47, 8.39], "O51": [1.8, 4.37, 8.51], "O52": [10.19, 2.38, 1.48], "O53": [0.83, 7.2, 5.14], "O54": [5.82, 8.59, 0.39], "O55": [3.98, 3.45, 3.28], "O56": [5.61, 10.54, 9.31], "O57": [8.08, 6.46, 7.06], "O58": [5.83, 0.27, 1.38], "O59": [9.23, 0.88, 9.25], "O60": [10.29, 5.06, 6.48], "O61": [0.83, 10.07, 7.77], "O62": [8.57, 6.69, 4.64], "O63": [2.51, 3.87, 0.84], "O64": [0.13, 5.12, 1.5], "O65": [9.0, 2.91, 7.6], "O66": [8.76, 10.03, 0.68], "O67": [7.3, 4.57, 8.74], "O68": [1.02, 1.2, 10.51], "O69": [7.99, 1.82, 0.42], "O70": [9.35, 3.62, 10.21], "O71": [10.23, 0.31, 3.19], "O72": [5.78, 4.56, 6.37], "O73": [2.15, 6.3, 10.61], "O74": [7.14, 7.6, 2.54], "O75": [0.38, 8.28, 10.57], "O76": [5.58, 1.7, 6.75], "O77": [7.02, 2.29, 3.01], "O78": [7.91, 10.47, 7.52], "O79": [7.94, 1.5, 5.73], "O80": [4.77, 8.89, 3.0], "O81": [2.9, 8.75, 6.54], "O82": [3.98, 2.82, 8.86], "O83": [4.47, 6.33, 1.99], "O84": [0.94, 2.09, 8.15], "O85": [2.09, 6.49, 2.61], "O86": [7.81, 9.14, 5.25], "O87": [3.59, 5.64, 4.64], "O88": [0.47, 9.8, 5.34], "O89": [3.74, 1.65, 11.16], "O90": [6.23, 7.64, 8.49], "O91": [0.09, 1.95, 5.62], "O92": [8.02, 4.15, 5.43], "O93": [2.73, 9.84, 9.73], "O94": [4.16, 5.06, 9.86], "O95": [9.83, 8.37, 2.75], "O96": [8.5, 8.55, 9.11], "O97": [3.12, 0.86, 7.83], "O98": [5.28, 9.72, 6.41], "O99": [4.96, 0.77, 4.01], "O100": [6.61, 2.11, 9.07], "O101": [3.21, 0.46, 2.07], "O102": [6.57, 5.88, 0.04], "O103": [3.09, 3.32, 6.12], "O104": [1.64, 2.03, 3.42], "O105": [3.3, 8.44, 0.77], "O106": [1.22, 4.37, 4.44], "O107": [2.6, 0.41, 5.05], "O108": [7.59, 10.04, 3.11], "O109": [8.67, 7.14, 0.4], "O110": [3.78, 7.56, 9.22], "O111": [6.33, 5.11, 3.8], "O112": [9.38, 3.67, 3.52]}}, "gap_in_hse06_ev": 5.73, "gap_in_r2scan_ev": 4.53, "levels": [{"charges": "0/−1", "above_valence_edge_in_hse06_ev": 5.15, "below_conduction_edge_in_hse06_ev": 0.58, "above_valence_edge_in_r2scan_ev": 4.29}, {"charges": "−1/−2", "above_valence_edge_in_hse06_ev": 5.84, "below_conduction_edge_in_hse06_ev": -0.11, "above_valence_edge_in_r2scan_ev": 4.88, "notes_on_hse06": ["Here it lies above the conduction edge, so charge −2 is at best metastable."]}, {"charges": "0/−2", "above_valence_edge_in_hse06_ev": 5.5, "below_conduction_edge_in_hse06_ev": 0.23, "above_valence_edge_in_r2scan_ev": 4.58}], "vertical_levels": [{"from_charge": "−1", "to_charge": "0", "above_valence_edge_in_hse06_ev": 3.78, "below_conduction_edge_in_hse06_ev": 1.95}, {"from_charge": "−2", "to_charge": "−1", "above_valence_edge_in_hse06_ev": 4.73, "below_conduction_edge_in_hse06_ev": 1.0}], "u_by_charge_in_hse06_ev": {"−1": 0.69}, "states_in_hse06": [{"charge": "0", "unpaired_electrons": 0, "lowest_of_the_charges_tried_at_fermi_levels": "below 5.15 eV", "unpaired_electrons_tried_in_either_method": [0], "starts": {"HSE06": 1, "r²SCAN": 2}, "largest_force_ev_per_angstrom": 0.015}, {"charge": "−1", "unpaired_electrons": 1, "carriers": "bound", "lowest_of_the_charges_tried_at_fermi_levels": "above 5.15 eV", "correction_included_in_hse06_ev": 0.14, "atoms_with_most_spin": [{"atom": "Hf38", "spin": 0.4, "bonds": "O at 2.06, O at 2.14, O at 2.15, O at 2.25, O at 2.30, O at 2.31, O at 2.35 Å"}, {"atom": "Hf31", "spin": 0.25, "bonds": "O at 2.05, O at 2.08, O at 2.09, O at 2.09, O at 2.16, O at 2.31 Å"}], "other_minima": [{"uncorrected_energy_over_this_in_hse06_ev": 0.08, "unpaired_electrons": 1}, {"uncorrected_energy_over_this_in_hse06_ev": 0.3, "unpaired_electrons": 1}, {"uncorrected_energy_over_this_in_hse06_ev": 0.4, "unpaired_electrons": 1}], "unpaired_electrons_tried_in_either_method": [1], "starts": {"HSE06": 6, "r²SCAN": 11}, "largest_force_ev_per_angstrom": 0.018, "relaxed_positions_of_atoms_that_moved_over_0.15_angstrom": {"Al16": [0.56, 9.03, 3.67], "Hf38": [4.94, 1.92, 2.16], "O53": [0.88, 7.12, 5.29], "O55": [4.09, 3.56, 3.44], "O89": [3.72, 1.59, 11.03]}}, {"charge": "−2", "unpaired_electrons": 0, "carriers": "bound", "correction_included_in_hse06_ev": 0.53, "trapped_pairs": [{"what": "a pair of electrons", "mainly_on": [{"atom": "Hf37", "share": 0.3, "bonds": "O at 2.04, O at 2.06, O at 2.24, O at 2.26, O at 2.29, O at 2.33, O at 2.50 Å"}, {"atom": "Hf33", "share": 0.2, "bonds": "O at 2.04, O at 2.14, O at 2.22, O at 2.22, O at 2.28, O at 2.31, O at 2.35 Å"}]}], "unpaired_electrons_tried_in_either_method": [0], "starts": {"HSE06": 1, "r²SCAN": 15}, "largest_force_ev_per_angstrom": 0.034, "relaxed_positions_of_atoms_that_moved_over_0.15_angstrom": {"Hf29": [7.69, 8.44, 7.32], "Hf33": [7.25, 3.7, 10.46], "Hf37": [7.81, 6.34, 9.25], "O43": [5.72, 7.0, 5.8], "O57": [8.02, 6.38, 6.93], "O67": [7.13, 4.51, 8.58], "O72": [5.74, 4.44, 6.24], "O86": [7.76, 9.0, 5.33], "O96": [8.59, 8.71, 9.22]}}]}